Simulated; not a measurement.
{"formula": "AcUN3", "space_group": "Pm-3m", "property": "Bader charges", "method": {"name": "r²SCAN, with Bader's analysis of the density", "program": "our DFT code", "known_error": "In our tests on over 100 crystals, our DFT code's and VASP's mean charges of an element differed by 0.01 e in the median, and by about 0.3 e at most, in perchlorates, where our DFT code's match a calculation with all the electrons."}, "notes": ["A Bader charge is not an oxidation state: in a salt it's usually smaller, and in an alloy it also counts how the atoms share the space.", "Our own script averages the atoms' charges, and gives any maximum of the density on a bond between two like atoms of a non-metal or metalloid to those atoms.", "The values leave out spin–orbit coupling.", "The remaining notes are on the crystal's structure and ground state.", "In our tests against measurement, r²SCAN bound U₂N₃ too strongly, by 0.12 to 0.15 eV per atom, though it had UN's formation energy right.", "The gap in r²SCAN is typically 20 to 30% too narrow, by our tests.", "With spin–orbit coupling a gap in r²SCAN is usually too narrow, so it needn't be nearer the real one than the gap without."], "caution": "The crystal's structure or ground state is in some doubt; see the notes after the results.", "structure": {"cell": {"a": 4.309}, "sites": [["Ac", "1a", 0, 0, 0], ["U", "1b", 0.5, 0.5, 0.5], ["N", "3c", 0, 0.5, 0.5]], "relaxed_in": "r²SCAN", "starting_structure": "a calculated one from the Open Quantum Materials Database"}, "values": {"mean_charges_e": {"Ac": 2.14, "U": 2.52, "N": -1.55}, "mean_basin_volumes_Å3": {"Ac": 22.8, "U": 14.2, "N": 14.3}}, "ground_state": {"method": "r²SCAN", "program": "our DFT code", "energy_above_hull_meV_per_atom": 52, "magnetic_order": "none"}, "notes_on_the_results": {"notes": ["The remaining notes are on the crystal's structure and ground state.", "The crystal lies 52 meV per atom above another structure of this formula, one built by analogy with a form of LaUN₃, in space group Pnma."]}, "run_times": {"this_property": ["Our DFT code, r²SCAN single point with Bader charges (5 atoms, 500 k-points): 10 s on 4 vCPUs (Intel Xeon)."]}}